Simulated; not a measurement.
{"title": "Later ligand exchange, on hydroxylated α-Al₂O₃(0001), with 15.3 bridging OH per nm²: first SiHCl₃ binds at O–H and loses Cl as HCl; then the grafted group loses Cl as HCl to another O–H; and in this step the grafted group loses Cl as HCl to another O–H", "sort": "later ligand exchange", "process": "Steps of this sort occur in a precursor's half-cycle of atomic layer deposition. These molecules and this surface are one of many combinations that were calculated for comparison, and need not be a working process.", "equation": "O–H* + (O)₂SiHCl* → (O)₃SiH* + HCl", "notation": "A star marks what is bound to the surface. The atoms before a grafted atom count the surface's hydrogens that its ligands have taken, and it may be bonded to more.", "surface": "hydroxylated α-Al₂O₃(0001), with 15.3 bridging OH per nm², carrying the product of O–H* + SiHCl₃ → O–SiHCl₂* + HCl, and then of O–H* + O–SiHCl₂* → (O)₂SiHCl* + HCl. Its Si atom is bonded to two O of the face's own", "molecules": ["SiHCl₃, trichlorosilane (TCS)", "HCl, hydrogen chloride"], "series": [{"series": "on several surfaces: first SiHCl₃ binds at X–H and loses Cl as HCl; then the grafted group loses Cl as HCl to another X–H; and in this step the grafted group loses Cl as HCl to another X–H", "what_changes": "the surface", "here": "hydroxylated α-Al₂O₃(0001), with 15.3 bridging OH per nm²"}, {"series": "on hydroxylated α-Al₂O₃(0001), with 15.3 bridging OH per nm²: first SiHL₃ binds at O–H and loses L as HL; then the grafted group loses L as HL to another O–H; and in this step the grafted group loses L as HL to another O–H", "what_changes": "the ligand L", "here": "Cl"}, {"series": "on hydroxylated α-Al₂O₃(0001), with 15.3 bridging OH per nm²: first a precursor of Si binds at O–H and loses Cl as HCl; then the grafted group loses Cl as HCl to another O–H; and in this step the grafted group loses Cl as HCl to another O–H", "what_changes": "the rest of the precursor", "here": "SiHCl₃"}, {"series": "on hydroxylated α-Al₂O₃(0001), with 15.3 bridging OH per nm²: SiHCl₃ loses one Cl after another, the first as it arrives from the gas", "what_changes": "the number of ligands already lost", "here": 2}], "method": {"slab": "The slab was cut from the bulk crystal, with 4 Al–O₃–Al layers, of which the lowest is held. Each outer Al was replaced by three H. Its back is bare and relaxed. The cell has r²SCAN+rVV10's own lattice constants. For this record DFT relaxed all but the 35 held atoms of the slab's 155 (Al₄₉SiH₂₀O₈₄Cl), in a periodic cell of 12.58 by 12.58 Å at 120° (1.37 nm²) that is 22.5 Å high.", "dft": "Plane-wave PAW DFT in our DFT code, with a cutoff of 540 eV (around which the plane waves fade out), the Γ point alone, Gaussian smearing of 0.01 eV and a dipole correction. Each gas is one molecule in a box, at the same cutoff. Structures were converged on r²SCAN+rVV10's own forces, to 0.03 eV/Å unless a doubt says otherwise, by our optimiser, in which a learned potential only chooses the next point. Each energy is then a single point with a search for lower electronic states, magnetic ones included. The values in HSE06-D3(BJ), rev-vdW-DF2, RPBE and ωB97M-V are such single points on r²SCAN+rVV10's structures, and not those methods' own minima or saddles. RPBE has no dispersion term, so can put a state that dispersion binds, as it does a large adsorbed molecule, far too high.", "search": "Paths were searched with the potential PET-MAD (PET-MAD-S 1.6, learned from r²SCAN without spin), with D3(BJ) added. From 9 choices of reacting atoms it relaxed 202 poses with the bonds half made, tried to climb from 22 of them to saddles, and drove the bonds from 20 other starts, and found 20 paths, repeats included. The choices were of these sorts: at an OH bonded to two Al, with that group's own hydrogen; at an OH bonded to two Al, with the proton of a neighbour, an OH bonded to two Al. A second learned potential made 138 further searches for saddles. The path that is given began as the second potential's proposal. 10 of the lowest paths were then tried in DFT. The record gives one that runs downhill from the gas if there is one, and otherwise the lowest, preferring those without side reactions. Each saddle has a negative curvature in DFT, and was followed down on both sides. A lower path, or another reaction altogether, may exist.", "zero_point_terms": "They are harmonic, from the vibrations of 10 atoms at and around the reacting bonds, with all the others held. Each is for r²SCAN+rVV10's own states, and needn't suit a method whose value is between others.", "warnings": "The optimiser's points go through the program's interface for dynamics, which can warn of a trajectory's energy whenever the search jumps to an unrelated structure. A real change of electronic state at a given structure shows against its single point, and is then listed as a doubt."}, "known_errors": ["This sort of step missed our check against measurements. Against 4 measured apparent activation energies, of silanes with silica's OH and of water with Al–CH₃, with zero-point terms added, r²SCAN+rVV10 was off by 0.27 eV on average (31% of their mean size), and too low in 2. On the same structures the error was 0.26 eV (30%) in HSE06-D3(BJ), 0.28 eV (33%) in rev-vdW-DF2, 0.48 eV (56%) in RPBE. Of 5 differences over 0.3 eV between those cases, r²SCAN+rVV10 had the right sign in 3, and was off by 0.45 eV (55%) on average. One reference was measured in supercritical CO₂, and one is our slope through two measured rates. No barrier of a metal precursor, or on a nitride, was checked. As a rough test of energies, one molecule's ligand exchanges in r²SCAN+rVV10 released this share of a whole cycle's measured heat, which includes the film's condensation: 72% for Al₂O₃.", "In 97 random steps of this kind, searched with one potential, a second search with twice the tries found a path more than 0.1 eV lower, or one with no barrier, in 16, where barriers averaged 0.9 eV. Three slower ones hadn't ended, and neither search can find a mechanism that wasn't among its routes.", "On our structures, mostly of non-metals, VASP's single points repeated 133 of r²SCAN+rVV10's barriers to 0.008 eV on average (1% of their mean size), and 159 reaction energies to 0.012 eV (1%). A finer k-mesh moved such values by under 0.01 eV on average (under 1%), and by 0.17 eV at most.", "Energies are electronic ones, extrapolated to no smearing, with no zero-point, thermal or entropy terms and no spin–orbit coupling. They hold for this slab and coverage, and the slab's size wasn't varied for this case."], "reacting_bonds": {"site_and_mechanism": "at an OH bonded to two Al, with that group's own hydrogen", "bonds_to_form": ["H148–Cl155", "Si153–O133"], "bonds_to_break": ["O133–H148", "Si153–Cl155"]}, "outcome": "Two saddles were found on the path. After that the atoms had to be dragged into the product's bonding, and fell out of it when they were let go, so the path's end is no minimum. The path's largest rise is from the surface before the step to the products apart.", "values": [{"quantity": "barrier, for a part of the step", "definition": "The energy of saddle 1 less that of the surface before the step. It's the path's largest rise from a minimum to a later saddle. In RPBE and ωB97M-V, another of the path's saddles or minima gives a larger value, which is the one given.", "eV": {"HSE06-D3(BJ)": 0.74, "rev-vdW-DF2": 0.69, "RPBE": 0.73, "ωB97M-V": 0.79}, "zero_point_term_to_add_eV": {"r²SCAN+rVV10": -0.03}}, {"quantity": "largest rise", "definition": "Each method's own largest rise from one state to a later one, between the reactants and the products, among the states that it calculated. In r²SCAN+rVV10 it's from the surface before the step to the products apart.", "eV": {"r²SCAN+rVV10": 0.89, "HSE06-D3(BJ)": 0.9, "rev-vdW-DF2": 0.81, "RPBE": 0.73, "ωB97M-V": 0.88}, "agreement": "The slab's 4 methods with dispersion span 0.09 eV, or 10% of r²SCAN+rVV10's value.", "zero_point_term_to_add_eV": {"r²SCAN+rVV10": -0.16}}, {"quantity": "reaction energy", "definition": "The energy of the products apart less that of the surface before the step. It's negative where the step releases energy. The surface after was relaxed from this path's end, and may not be in its lowest form.", "eV": {"r²SCAN+rVV10": 0.89, "HSE06-D3(BJ)": 0.9, "rev-vdW-DF2": 0.81, "RPBE": 0.4, "ωB97M-V": 0.88}, "agreement": "The slab's 4 methods with dispersion agree on the sign, and span 0.09 eV, or 10% of r²SCAN+rVV10's value. RPBE, without dispersion, has the same sign as r²SCAN+rVV10.", "zero_point_term_to_add_eV": {"r²SCAN+rVV10": -0.16}}], "notes": ["Where two minima follow each other on the path, the saddle between them wasn't located. They can differ in conformation or in bonding.", "A separate search over sites and conformers found no product of this equation alone that lies more than 0.05 eV below this path's.", "No rate is given, since the barrier or the vibrations that were calculated don't support one."], "states": {"about": "All of these are r²SCAN+rVV10's, unless a key names another method. An atom's number is its place in the cell, and a bonded neighbour is any atom within about 1.3 times the sum of the covalent radii, which at a saddle can be a mere contact. Energies count from the surface before the step, with any arriving gas far away. An imaginary wavenumber is from DFT's curvature along a direction that the optimiser's model gave, so its size is a lower limit. Stiff vibrations are the harmonic ones above 1300 cm⁻¹, of the atoms around the reacting bonds alone. A slab's gap and edges are those of the whole thin slab at its k-points, surface states and underside included, so they aren't the material's own. Where a molecule has no bound empty level, its LUMO is a state of its box. The dipole is the whole cell's, and is positive where its positive end is on top.", "in_order": [{"state": "the surface before the step", "is": "a minimum", "energy_eV": 0.0, "lengths_Å": {"H148–Cl155": 2.79, "Si153–O133": 3.0, "O133–H148": 0.97, "Si153–Cl155": 2.1}, "stiff_vibrations_per_cm": [2282, 3598], "bonded_neighbours_Å": {"O133": "H148 0.97, Al107 1.80, Al105 1.87", "H148": "O133 0.97", "Si153": "H154 1.47, O114 1.62, O121 1.64, Cl155 2.10, Al100 2.63", "Cl155": "Si153 2.10"}, "bader_charges_e": {"O133": -1.5, "H148": 0.62, "Si153": 3.13, "Cl155": -0.81}, "gap_eV": {"r²SCAN+rVV10": 5.37, "HSE06-D3(BJ)": 6.11}, "band_edges_from_the_vacuum_eV": {"r²SCAN+rVV10": {"highest_filled": -6.26, "lowest_empty": -0.88}, "HSE06-D3(BJ)": {"highest_filled": -7.02, "lowest_empty": -0.91}}, "dipole_e_Å": 0.31}, {"state": "the path's start", "is": "a minimum", "energy_eV": 0.0, "lengths_Å": {"H148–Cl155": 2.79, "Si153–O133": 3.01, "O133–H148": 0.97, "Si153–Cl155": 2.1}}, {"state": "saddle 1", "is": "a saddle", "lengths_Å": {"H148–Cl155": 2.75, "Si153–O133": 2.04, "O133–H148": 0.99, "Si153–Cl155": 2.23}, "angles_deg": {"O133–H148–Cl155": 83, "Si153–Cl155–H148": 53, "H148–O133–Si153": 89, "Cl155–Si153–O133": 82}, "imaginary_wavenumber_per_cm": 182, "stiff_vibrations_per_cm": [2203, 3283], "bonded_neighbours_Å": {"O133": "H148 0.99, Al107 1.89, Al105 2.24, Si153 2.04", "H148": "O133 0.99", "Si153": "H154 1.48, O114 1.62, O121 1.69, O133 2.04, Cl155 2.23", "Cl155": "Si153 2.23"}, "bader_charges_e": {"O133": -1.51, "H148": 0.63, "Si153": 3.11, "Cl155": -0.79}, "gap_eV": {"r²SCAN+rVV10": 5.39, "HSE06-D3(BJ)": 6.09}, "dipole_e_Å": 0.08}, {"state": "intermediate 1", "is": "a minimum", "energy_eV": 0.63, "lengths_Å": {"H148–Cl155": 2.71, "Si153–O133": 1.78, "O133–H148": 1.0, "Si153–Cl155": 2.36}, "other_bonds_since_the_reactants": "Al105–O133 parted"}, {"state": "saddle 2", "is": "a saddle", "lengths_Å": {"H148–Cl155": 2.76, "Si153–O133": 1.73, "O133–H148": 1.01, "Si153–Cl155": 2.97}, "angles_deg": {"O133–H148–Cl155": 95, "Si153–Cl155–H148": 44, "H148–O133–Si153": 99, "Cl155–Si153–O133": 75}, "imaginary_wavenumber_per_cm": 56, "stiff_vibrations_per_cm": [1352, 2366, 2859], "bonded_neighbours_Å": {"O133": "H148 1.01, Si153 1.73, Al107 2.01", "H148": "O133 1.01", "Si153": "H154 1.45, O114 1.60, O121 1.67, O133 1.73, Al100 2.65, Al107 2.66", "Cl155": "none"}, "bader_charges_e": {"O133": -1.56, "H148": 0.64, "Si153": 3.16, "Cl155": -0.79}, "gap_eV": {"r²SCAN+rVV10": 4.44, "HSE06-D3(BJ)": 5.04}, "dipole_e_Å": -0.37, "other_bonds_since_the_reactants": "Al105–O133 parted"}, {"state": "intermediate 2", "is": "a minimum", "energy_eV": 0.67, "lengths_Å": {"H148–Cl155": 2.86, "Si153–O133": 1.7, "O133–H148": 1.02, "Si153–Cl155": 3.68}, "other_bonds_since_the_reactants": "Al105–O133 parted"}, {"state": "the path's end", "is": "no minimum, but the point to which the atoms were dragged", "energy_eV": 0.74, "lengths_Å": {"H148–Cl155": 1.29, "Si153–O133": 1.63, "O133–H148": 3.23, "Si153–Cl155": 4.54}}, {"state": "the surface after the step", "is": "a minimum", "lengths_Å": {"Si153–O133": 1.64}, "stiff_vibrations_per_cm": [2256], "bonded_neighbours_Å": {"O133": "Si153 1.64, Al107 1.89, Al105 1.96", "Si153": "H154 1.47, O114 1.60, O133 1.64, O121 1.67, Al107 2.50, Al100 2.64"}, "bader_charges_e": {"O133": -1.71, "Si153": 3.2}, "gap_eV": {"r²SCAN+rVV10": 5.27, "HSE06-D3(BJ)": 5.96}, "band_edges_from_the_vacuum_eV": {"r²SCAN+rVV10": {"highest_filled": -5.88, "lowest_empty": -0.61}, "HSE06-D3(BJ)": {"highest_filled": -6.63, "lowest_empty": -0.67}}, "dipole_e_Å": 0.6}, {"state": "the leaving gas", "is": "a molecule of HCl", "lengths_Å": {"H148–Cl155": 1.28}, "stiff_vibrations_per_cm": [2970], "bonded_neighbours_Å": {"H148": "Cl155 1.28", "Cl155": "H148 1.28"}, "bader_charges_e": {"H148": 0.29, "Cl155": -0.29}, "homo_lumo_gap_eV": {"r²SCAN+rVV10": 7.77, "HSE06-D3(BJ)": 8.29}}]}, "structures": {"about": "Positions in Å of the reacting groups and the atoms that hold them, with the vacuum along +z. The slab is periodic in its plane, so two bonded atoms may be printed a cell apart. The minima and saddles are r²SCAN+rVV10's.", "the path's start": "Al100 1.82 5.19 11.27; Al105 -2.71 6.74 11.35; Al107 -0.89 4.71 11.75; O114 1.61 6.64 12.71; O121 0.61 4.42 12.79; O133 -1.35 6.26 12.54; H148 -0.68 6.96 12.58; Si153 1.26 5.51 13.81; H154 2.26 5.03 14.78; Cl155 -0.08 6.31 15.22", "saddle 1": "Al100 1.82 5.17 11.37; Al105 -2.75 6.76 11.32; Al107 -0.89 4.68 11.67; O114 1.57 6.65 12.67; O121 0.56 4.43 12.71; O133 -1.08 6.24 12.72; H148 -0.69 7.11 12.46; Si153 0.66 5.79 13.70; H154 1.33 5.15 14.85; Cl155 -0.16 7.27 15.15", "saddle 2": "Al100 1.85 5.16 11.36; Al105 -2.79 6.79 11.28; Al107 -0.89 4.66 11.66; O114 1.61 6.66 12.70; O121 0.59 4.42 12.69; O133 -0.96 6.27 12.87; H148 -0.76 7.23 12.63; Si153 0.55 5.83 13.57; H154 0.69 5.54 14.99; Cl155 -0.47 8.07 15.24", "the surface after the step": "Al100 1.81 5.18 11.37; Al105 -2.67 6.75 11.40; Al107 -0.97 4.62 11.66; O114 1.52 6.72 12.60; O121 0.51 4.52 12.75; O133 -1.25 6.21 12.64; Si153 0.24 6.07 13.30; H154 0.19 6.30 14.76"}, "run_times": ["search for the lowest product with the learned potential PET-MAD and D3(BJ), 3 runs (155 to 159 atoms): 484 to 596 s each on 16 vCPUs (AMD EPYC).", "first guesses at the step's saddles with the learned potential PET-MAD and D3(BJ), 3 runs (155 to 159 atoms): 432 to 809 s each on 16 vCPUs (AMD EPYC).", "relaxations with a learned potential, and not DFT, 3 runs (153 to 157 atoms): 19 to 23 s each on one shared H100.", "checks of the proposed structures with the learned potential PET-MAD and D3(BJ), 4 runs (155 to 159 atoms): 30 to 180 s each on 8 vCPUs (AMD EPYC, Intel Xeon).", "r²SCAN+rVV10 relaxation in our DFT code, with the learned potential PET-MAD choosing the steps, 16 runs (153 to 157 atoms): 34 to 92 s each on 16 vCPUs (AMD EPYC, Intel Xeon, Intel Xeon 6975P-C).", "r²SCAN+rVV10 single point in our DFT code, with a search for lower electronic states, 22 runs (153 to 157 atoms): 36 to 173 s each on 16 vCPUs (AMD EPYC, AMD EPYC 9755, Intel Xeon).", "r²SCAN+rVV10 relaxation of a molecule in our DFT code, with the learned potential PET-MAD choosing the steps, 2 runs (2 to 5 atoms): 19 to 29 s each on 8 vCPUs (AMD EPYC, Intel Xeon).", "r²SCAN+rVV10 single point of a molecule in our DFT code, with a search for lower electronic states, 2 runs (2 to 5 atoms): 17 to 19 s each on 8 vCPUs (AMD EPYC).", "search for the step's paths with the learned potential PET-MAD and D3(BJ) (155 atoms): 9,500 s on 16 vCPUs (AMD EPYC).", "searches for saddles and their ends with a learned potential, and not DFT, 3 runs (155 atoms): 29 to 314 s each on one shared H100.", "turning groups about their bonds, with no energies: 2 s on 4 vCPUs (AMD EPYC).", "r²SCAN+rVV10 search for saddles and their ends in our DFT code, with the learned potential PET-MAD choosing the steps (155 atoms): 3,485 s on 16 vCPUs (Intel Xeon).", "rev-vdW-DF2 single point of a molecule in our DFT code, with a search for lower electronic states (2 atoms): 14 s on 8 vCPUs (AMD EPYC).", "RPBE single point of a molecule in our DFT code, with a search for lower electronic states (2 atoms): 28 s on 8 vCPUs (Intel Xeon).", "HSE06-D3(BJ) single point of a molecule in our DFT code, with a search for lower electronic states (2 atoms): 37 s on 8 vCPUs (Intel Xeon).", "ωB97M-V single point of a molecule in our DFT code, with a search for lower electronic states (2 atoms): 99 s on 8 vCPUs (Intel Xeon).", "rev-vdW-DF2 single point in our DFT code, with a search for lower electronic states (155 atoms): 66 s on 16 vCPUs (Intel Xeon Platinum 8488C).", "RPBE single point in our DFT code, with a search for lower electronic states (155 atoms): 34 s on 16 vCPUs (AMD EPYC).", "HSE06-D3(BJ) single point in our DFT code, with a search for lower electronic states (155 atoms): 18 s on one H100.", "ωB97M-V single point in our DFT code, with a search for lower electronic states (155 atoms): 27 s on one H100.", "rev-vdW-DF2 single points on 3 structures in our DFT code, with a search for lower electronic states (155 atoms): 117 s on 16 vCPUs (AMD EPYC).", "RPBE single points on 3 structures in our DFT code, with a search for lower electronic states (155 atoms): 102 s on 16 vCPUs (AMD EPYC).", "HSE06-D3(BJ) single points on 3 structures in our DFT code, with a search for lower electronic states (155 atoms): 49 s on one H100.", "ωB97M-V single points on 3 structures in our DFT code, with a search for lower electronic states (155 atoms): 79 s on one H100.", "r²SCAN+rVV10 force constants by finite differences in our DFT code, 4 runs (153 to 155 atoms): 321 to 469 s each on 16 vCPUs (AMD EPYC).", "r²SCAN+rVV10 force constants by finite differences in our DFT code (2 atoms): 78 s on 8 vCPUs (Intel Xeon)."]}